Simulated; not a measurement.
{"formula": "MoMnCo2", "space_group": "Fm-3m", "property": "relaxed structure and formation energy", "method": {"name": "r²SCAN", "program": "dft", "known_error": "On magnetic metals in our tests, it missed measured formation enthalpies by 0.08 eV per atom and volumes by 2% on average. Its competing phases and elements may have used any of our builds. Put on one zero, their energies agreed within 0.13 meV per atom in nine of ten, but about one magnetic run in fifty ended in another state."}, "notes": ["A learned potential took the relaxation's first steps, and DFT finished it. No distortion of lower symmetry was looked for, except any that an order of spins or orbitals brings, so the crystal may be unstable against one.", "The hull is built from a list of measured and predicted phases of these elements, in the same method. Most of those were relaxed by a learned potential and then loosely by DFT, which in a few left the potential's cell as it was.", "In our tests the cohesive energies of 22 transition metals missed by 0.4 eV per atom on average, and a compound carries its elements' errors in proportion.", "The states at the Fermi level are averaged over about 0.1 eV.", "The formation energy is relative to bcc Mo, antiferromagnetic δ-Mn (lower in r²SCAN than its usual form) and ferromagnetic fcc Co (lower in r²SCAN than its usual form).", "Our list of phases has no other structure of this formula, so none was compared.", "r²SCAN puts the magnetic metals Cr, Fe and Co too low in energy beside many of their compounds, so one that has been made can seem unstable, most of all where that element is among its competing phases. In our tests, the formation energies of CoSb, Co₂P, Zr₂Co, HfCo₂, FeGe, FeSi and Cr₃Si lay about 0.1 to 0.2 eV per atom above measured ones, but those of Pt's alloys with Cr or Fe (CrPt₃, FePt, FePt₃ and Fe₃Pt) lay about as far below.", "r²SCAN can give a metal moments that are too large, or that the real one lacks, and can choose the wrong order."], "caution": "Some of these results are doubtful; see the notes after them.", "structure": {"cell": {"a": 5.874}, "sites": [["Mo", "4a", 0, 0, 0], ["Mn", "4b", 0.5, 0.5, 0.5], ["Co", "8c", 0.25, 0.25, 0.25]], "relaxed_in": "r²SCAN", "before_relaxation": {"source": "a calculated one from the Alexandria database", "space_group": "I4/mmm", "cell": {"a": 3.61, "c": 7.274}, "sites": [["Mo", "2a", 0, 0, 0], ["Mn", "2b", 0, 0, 0.5], ["Co", "4d", 0, 0.5, 0.25]]}}, "values": {"formation_energy_eV_per_atom": -0.066, "energy_above_hull_meV_per_atom": 47, "cohesive_energy_eV_per_atom": 4.64, "band_gap_eV": 0.0, "states_at_fermi_level_per_eV_per_atom": 0.3, "unenhanced_sommerfeld_coefficient_mJ_per_K2_per_mol_of_atoms": 0.71, "density_g_per_cm3": 8.81, "volume_Å3_per_atom": 12.67, "magnetic_order": "ferromagnetic", "kind_of_order_is_decided_in_this_method": true, "net_moment_μB_per_formula_unit": 6.74, "dimensions_of_bonding": 3, "is_polar": false, "nearest_neighbours_Å": {"Mn–Co": 2.54, "Mo–Co": 2.54}, "neighbours": {"Mo": "8 Co at 2.54 Å and 6 Mn at 2.94 Å", "Mn": "8 Co at 2.54 Å and 6 Mo at 2.94 Å", "Co": "4 Mo at 2.54 Å, 4 Mn at 2.54 Å and 6 Co at 2.94 Å"}, "lowest_mixture_of_other_formulas": [{"formula": "MnCo2", "space_group": "Cmmm", "share_of_atoms": 0.75, "formation_energy_eV_per_atom": -0.151, "structure_is_from": "our own calculations"}, {"formula": "Mo", "share_of_atoms": 0.25}], "energy_above_that_mixture_meV_per_atom": 47}, "notes_on_the_results": {"notes": ["The crystal's relaxation moved far from the starting structure.", "The crystal's relaxation began in space group I4/mmm with 4 atoms in the primitive cell, and ended within 0.03 Å of the higher symmetry of space group Fm-3m."]}, "run_times": {"relaxation_and_ground_state": ["The learned potential PET-OMat, first guess at the structure, which DFT may not use (4 atoms): 8 s on 4 vCPUs (AMD EPYC).", "r²SCAN single point, 3 runs (4 atoms, spin-polarised): from 15 s (200 k-points) to 42 s (972 k-points, light settings) on 4 vCPUs (Intel Xeon), summing to 82 s.", "r²SCAN relaxation, 2 runs (4 atoms, spin-polarised): 15 s (9×9×9 k-mesh, 4 steps) and 39 s (864 k-points, 12 steps) on 4 vCPUs (Intel Xeon).", "r²SCAN relaxation, 6 runs (spin-polarised): from 6 s (8 atoms, 360 k-points, 5 steps) to 24 s (8 atoms, 864 k-points, 6 steps) on 16 vCPUs, summing to 80 s.", "r²SCAN single point, 9 runs (spin-polarised, light settings): from 7 s (4 atoms, 1,024 k-points) to 36 s (8 atoms, 512 k-points) on 4 vCPUs (Intel Xeon), summing to 2.9 min.", "r²SCAN single point, 4 runs (spin-polarised): from 5 s (8 atoms, 512 k-points, light settings) to 30 s (16 atoms, 420 k-points) on 16 vCPUs, summing to 62 s.", "r²SCAN single point with band energies (4 atoms, 16×16×16 k-mesh, bands at 145 k-points, spin-polarised): 36 s on 4 vCPUs (Intel Xeon).", "Together these used 62 vCPU-minutes."]}}